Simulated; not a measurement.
{"formula": "Zr5Co4Zn", "space_group": "P4/mmm", "property": "electric field gradients and quadrupole couplings", "method": {"name": "r²SCAN", "program": "dft", "known_error": "In our tests on 74 crystals, none a known magnet or with a U, 83 quadrupole couplings lay typically 10% from the measured ones, but small ones can be far off, and in four salts with nearly degenerate d orbitals Fe's Mössbauer splittings were mostly 1.6 to 3 times too large."}, "notes": ["The gradients are for atoms at rest. Vzz is the tensor's principal value of largest size. A coupling is the size of eQVzz/h, for the isotope's tabulated quadrupole moment Q (Stone, IAEA, INDC(NDS)-0833, 2021). A site's number counts its element's sites in the structure's order.", "The gradients are those of the magnetic state, whose order, uneven filling of the orbitals or slight distortion can give a site a gradient or an asymmetry that the structure's symmetry forbids. Where it makes a site's atoms differ, the largest is given. An NQR line leaves out the hyperfine field of that order, which would split it.", "The remaining notes are on the crystal's structure and ground state.", "r²SCAN puts the magnetic metals Cr, Fe and Co too low in energy beside many of their compounds, so one that has been made can seem unstable, most of all where that element is among its competing phases.", "r²SCAN can give a metal moments that are too large, or that the real one lacks, and can choose the wrong order."], "caution": "Some of these results are doubtful; see the notes after them.", "values": {"sites": {"Zr1": {"Vzz_1e21_V_per_m2": null}, "Zr2": {"Vzz_1e21_V_per_m2": -0.87, "asymmetry": 0.0, "isotope": "91Zr", "quadrupole_coupling_size_MHz": 3.69, "highest_NQR_line_MHz": 1.11}, "Zr3": {"Vzz_1e21_V_per_m2": 0.5, "asymmetry": 0.0, "isotope": "91Zr", "quadrupole_coupling_size_MHz": 2.14, "highest_NQR_line_MHz": 0.642}, "Co1": {"Vzz_1e21_V_per_m2": -0.37, "asymmetry": 0.0, "Vzz_axis": "along c", "isotope": "59Co", "quadrupole_coupling_size_MHz": 3.79, "highest_NQR_line_MHz": 0.813}, "Co2": {"Vzz_1e21_V_per_m2": -0.48, "asymmetry": 0.0, "Vzz_axis": "along c", "isotope": "59Co", "quadrupole_coupling_size_MHz": 4.9, "highest_NQR_line_MHz": 1.05}, "Zn": {"Vzz_1e21_V_per_m2": 0.17, "asymmetry": 0.0, "isotope": "67Zn", "quadrupole_coupling_size_MHz": 0.513, "highest_NQR_line_MHz": 0.154}}}, "structure": {"cell": {"a": 3.22, "c": 16.311}, "sites": [["Zr", "1a", 0, 0, 0], ["Zr", "2g", 0, 0, 0.1964], ["Zr", "2g", 0, 0, 0.3929], ["Co", "2h", 0.5, 0.5, 0.0978], ["Co", "2h", 0.5, 0.5, 0.2954], ["Zn", "1d", 0.5, 0.5, 0.5]], "relaxed_in": "r²SCAN", "starting_structure": "a calculated one from the Alexandria database"}, "ground_state": {"method": "r²SCAN", "program": "dft", "energy_above_hull_meV_per_atom": 7, "magnetic_order": "antiferromagnetic"}, "notes_on_the_results": {"notes": ["In 10²¹ V/m², Vzz comes out as +0.17 (asymmetry 0.00) at Zr1. That isn't given as a value, since it changes much with the k-points.", "At Co1, a coarser mesh of k-points changes the gradient by 9%.", "By Löwdin's projections, Co1's d orbitals hold 7.76 electrons, and dxy + dx²−y² − (dxz + dyz)/2 − dz² is −0.01, with z along the axis of Vzz; Co2's d orbitals hold 7.75 electrons, and dxy + dx²−y² − (dxz + dyz)/2 − dz² is −0.01, with z along the axis of Vzz. These counts move charge from anions to cations, so they compare only between sites with like neighbours, and to about 0.03 electron. A positive imbalance makes Vzz more positive, but uneven p orbitals, which aren't counted, often outweigh it.", "At Zr2, Zr3 and Zn, a coarser mesh of k-points may change the gradient by up to a quarter, or by 0.04 × 10²¹ V/m² where it is small."]}, "run_times": {"this_property": ["r²SCAN single point with electric field gradients, 2 runs (20 atoms, spin-polarised): 59 s (242 k-points) and 68 s (578 k-points) on 16 vCPUs (AMD EPYC).", "r²SCAN single point (20 atoms, 242 k-points, spin-polarised): 62 s on 16 vCPUs (AMD EPYC).", "Together these used 50 vCPU-minutes."]}}